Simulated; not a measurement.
{"formula": "Cr2SiO4", "space_group": "Fddd", "property": "vacancy", "of": {"defect": "O vacancy", "charge": 0}, "method": {"name": "r²SCAN+U (U = 1 eV on Cr) supercell, relaxed in a fixed cell", "program": "dft", "known_error": ""}, "notes": ["It is in an antiferromagnetic supercell of 84 atoms that repeats every 10.2 Å.", "With a U, the energy of elemental O has a shift that is fitted to measured formation enthalpies.", "In the compound the chemical potential of O is at most its element's, and wherever it is lower, the vacancy costs less by as much.", "Only the neutral defect was calculated, though in a crystal with a gap a charged one may cost less.", "The remaining notes are on the crystal's structure and ground state.", "In our tests on oxides, the gap in r²SCAN with a U missed measured ones by 0.5 eV on average, and was about as often too wide as too narrow.", "r²SCAN+U can choose the wrong magnetic order, or give one to a crystal that really has none."], "caution": "Some of these results are doubtful; see the notes after them.", "values": {"formation_energy_with_its_atom_put_in_its_element_eV": 5.8, "element_as": "O₂'s fitted energy", "change_of_net_moment_muB": 0.0}, "structure": {"origin_choice": 2, "cell": {"a": 5.686, "b": 9.687, "c": 11.179}, "sites": [["Cr", "16f", 0.125, 0.4827, 0.125], ["Si", "8a", 0.125, 0.125, 0.125], ["O", "32h", 0.0434, 0.2706, 0.4509]], "relaxed_in": "r²SCAN+U (U = 1 eV on Cr)", "starting_structure": "a measured one from the Crystallography Open Database"}, "ground_state": {"method": "r²SCAN+U", "program": "dft", "energy_above_hull_meV_per_atom": 90, "magnetic_order": "antiferromagnetic"}, "notes_on_the_results": {"notes": ["Relaxing moves the nearest atom, Si, by 0.22 Å inwards. The only distance that shortens by 0.4 Å or more, to under 3.6 Å, is Cr–Si, from 3.30 to 2.89 Å.", "The crystal's gap in r²SCAN+U is 2.70 eV, and the vacancy leaves 2.0 empty states in it, about 2.2 eV above the valence band. Its filled levels lie in the valence band or near it, so any electrons that it frees lie that low, which doesn't rule out a deep donor.", "Taken as a simple anion's, the vacancy frees two electrons. A U can hold them on single atoms, so relaxations were started with them on chosen atoms, and with none chosen. In the lowest, no single atom with a U takes up much of them. Every start ended in that state. Other placements may be lower.", "A learned potential (PET-OMat) gave DFT its first guess, and found no other low minimum by pushing the atoms around this vacancy.", "The remaining notes are on the crystal's structure and ground state.", "The lowest calculated mixture of competing phases rests on the fitted energy of Cr, with which that metal's compounds are usually off by 0.1 eV for each of its atoms, and seldom by over 0.3. Alloys and other metal-rich compounds of Cr are left out in r²SCAN+U, and one of them might lower the mixture."]}, "run_times": {"this_property": ["The learned potential PET-OMat, relaxations of a supercell with a vacancy (83 atoms, 1 defect position): 1.9 min on 16 vCPUs (AMD EPYC).", "r²SCAN+U relaxation in a fixed cell, 4 runs (9 k-points, spin-polarised): from 57 s (83 atoms, 5 steps) to 1.9 min (83 atoms, 6 steps) on 16 vCPUs (AMD EPYC), summing to 6.0 min.", "r²SCAN+U single point, 2 runs (14 atoms, spin-polarised): 21 s (54 k-points) and 22 s (144 k-points) on 4 vCPUs (AMD EPYC).", "r²SCAN+U single point (83 atoms, 24 k-points, spin-polarised): 97 s on 16 vCPUs (AMD EPYC).", "Together these used 2.6 vCPU-hours.", "Its runs, timed or not, include those on the perfect crystal, but not any shared ones behind its element's energy."]}}